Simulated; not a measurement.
{"formula": "CaZnSi2O6", "space_group": "C2/c", "property": "point defect", "of": {"defect": "Ho on Ca's site"}, "method": {"name": "r²SCAN supercell at one k-point, searched from several starting structures in PBEsol, corrected for its size, and set against HSE06's band edges, with the 4f electrons of Ho held in the core, as many as Ho³⁺ has", "program": "VASP 6.6.1, with our DFT code for the band edges and the permittivity, and pydefect 0.10.1 for the correction", "known_error": "This sort of defect wasn't checked systematically, but donors' levels deeper than 0.1 eV were 0.4 eV from measured ones on average, and anion vacancies' 0.6 eV; any level at which the 4f shell of Ho gains or loses an electron is missing, and so is any charge that needs one; formation energies were 0.5 eV off for Schottky and Frenkel pairs, nearly all in halides, and a like calculation of neutral oxygen vacancies was 0.8 eV off."}, "notes": ["Charges from +1 to −1 were calculated, in a supercell of 80 atoms whose images lie 9.8 Å apart. There, at one mean-value k-point, away from Γ, VASP relaxed eleven defect structures with PBEsol, and then, with r²SCAN, the best at each charge that the defect held. A relaxation stops, often at its first step in the second functional, once it is predicted to gain under 4 meV more in the first or 8 meV in the second, and that gain is counted. One that runs out of steps may have up to 50 meV left. The size correction (after Kumagai and Oba) uses a static permittivity of 8.1 to 10.8 by axis.", "This Ho has its usual valence at a charge of +1, so at −1 the last electrons may be trapped on the host's atoms beside it. Only the nearest neighbours are listed, so longer bonds may be left out. HSE06 often makes so wide a gap too narrow, by a few tenths of an eV or, in the widest, by over 2 eV, so levels may lie further from one edge or both than is given, and one just inside the true gap may be missed. The edges' error also passes into the formation energies of charged states, and of those with a shallow or localised carrier.", "The remaining notes are on the crystal's structure and ground state.", "The gap in r²SCAN is typically 20 to 30% too narrow, by our tests."], "caution": "Some of these results are doubtful; see the notes after them.", "structure": {"cell": {"a": 9.815, "b": 8.95, "c": 5.256, "beta": 105.93}, "sites": [["Ca", "4e", 0, 0.2009, 0.25], ["Zn", "4e", 0, 0.5943, 0.25], ["Si", "8f", 0.2136, 0.0927, 0.7699], ["O", "8f", 0.1164, 0.4111, 0.1439], ["O", "8f", 0.1396, 0.2492, 0.6775], ["O", "8f", 0.1499, 0.0186, 0.005]], "relaxed_in": "r²SCAN", "starting_structure": "a measured one from the Crystallography Open Database"}, "values": {"host_band_gap_eV": 6.17, "stable_charges": [1, -1], "further_charges_may_be_stable": true, "transition_levels": [{"charges": "+1/-1", "above_valence_band_eV": 5.62, "below_conduction_band_eV": 0.55}], "formation_energy_with_fermi_level_at_valence_band_top_eV": {"+1": -2.86, "-1": 8.38}, "formation_energy_with_fermi_level_in_mid_gap_eV": 0.23, "growth_for_these_energies": {"favours_the_defect": "most", "chemical_potentials_from_elements_at_0_K_eV": {"Ho": -5.3, "Ca": -3.93}, "in_equilibrium_with": ["the phases into which the crystal would decompose, in its place", "elemental Zn", "solid SiO₂ from the Materials Project", "solid CaSiO₃ from the Materials Project", "solid Zn₂SiO₄ from the Materials Project", "solid Ho₂Si₂O₇ (structure by analogy)"]}}, "ground_state": {"method": "r²SCAN", "program": "our DFT code", "energy_above_hull_meV_per_atom": 10, "magnetic_order": "none"}, "notes_on_the_results": {"notes": ["Aligned by the mean electrostatic potential, HSE06's valence-band top lies 0.92 eV below r²SCAN's, and its conduction-band bottom 0.29 eV above r²SCAN's, whose gap is 4.97 eV with the supercell's settings. Unless it is said below, a deep level stays put while those edges move, so its depth changes by that edge's shift.", "The level (+1/−1) takes more than one electron at once, but there the charge 0 lies 0.08 eV higher with its electron self-trapped (and its self-interaction taken out), so near that a negative U isn't shown.", "At a charge of +1, it has 8 O at 2.25 to 2.68 Å, where Ca had 8 O at 2.33 to 2.74 Å. At a charge of −1, it has 8 O at 2.23 to 2.68 Å, where Ca had 8 O at 2.33 to 2.74 Å, and 2 Si atoms have moved 0.7 Å off their sites.", "These energies put the crystal 10 meV per atom above its competing phases of other formulas, which is within the functional's error, so it is taken as level with them, which narrows the chemical potentials' range or fixes them.", "The following capture's numbers are only for information, and aren't settled, since one of its two states is never stable. At a charge of 0 the defect can capture a hole from the valence-band top, which frees 5.70 eV. The atoms then move, by 1.4 amu^½ Å in mass-weighted distance, and give 0.81 eV to phonons, so the emission peaks at 4.88 eV. Of that relaxation, 0.42 eV is the correction for the cell's size, mostly for the ions' polarisation beyond it. The motion and its forces are only those within the cell. By the forces that set off that motion, the phonons' mean energy is 73 meV, and so the Huang–Rhys factor is 11. That makes the band 0.58 eV wide at half its height in the cold, and 0.61 eV at 300 K. The two states' parabolas cross 7.3 eV up, which is the classical barrier to capture without light. Any error in HSE06's gap passes into these energies. This capture is at the level (+1/0), 5.70 eV above the valence-band top and 0.48 eV below the conduction-band bottom. That isn't among the levels above, since the state at a charge of 0 misses being stable by 0.08 eV where it comes nearest. In that state the electron traps itself. 74% of its orbital is on one Ho. The Ho's 8 bonds to O, of 2.25 to 2.68 Å, lengthen by between 0.03 and 0.11 Å.", "The 4f electrons of Ho are held in the core, so any band edge, level or trapping that they would bring is left out. At a charge of −1 the extra electrons spread widely from each of the search's usual starting structures that settled in PBEsol, whose conduction band lies too low. So four distorted starting structures were relaxed again at a k-point where that band lies 0.89 eV higher. The lowest structure that kept those electrons localised was relaxed in r²SCAN at the usual k-point, and kept them there too.", "With the Fermi level at the valence-band top, the formation energy is 2.83 eV at a charge of 0. By these runs that charge is never stable.", "O₂ is taken as no richer than at 1000 K and 1 bar, and all else is at 0 K. With the Fermi level less than 2.86 eV above the valence-band top its energy is below zero, so it would form until it had pushed the Fermi level back."]}, "run_times": {"this_property": ["Our DFT code, r²SCAN single point (20 atoms, 45 k-points): 12 s on 4 vCPUs (AMD EPYC).", "Our DFT code, HSE06 single point with band energies (20 atoms, 30 k-points, bands at 2 k-points): 49 s on 16 vCPUs (AMD EPYC).", "Our DFT code, r²SCAN single point with band energies (20 atoms, 90 k-points, bands at 4 k-points): 29 s on 4 vCPUs (AMD EPYC).", "Our DFT code, r²SCAN DFPT Γ-point phonons, permittivity and Born charges with their ground state (20 atoms, 45 k-points, further k-points of its own for the field's response): 28 s on 16 vCPUs (AMD EPYC).", "pydefect, finite-size charge corrections, 18 runs: 2 to 4 s each on 4 vCPUs (AMD EPYC), summing to 55 s.", "Its runs, timed or not, include those on the perfect crystal, and any on an element, but not those behind its hull of competing phases."]}}